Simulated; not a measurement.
{"film": "Ir", "face": "Ir(211)", "precursor": "IrF6", "co_reactants": ["H2"], "about": "A calculated cycle of thermal atomic layer deposition (ALD), in growth on one face of the film itself, so it says nothing of nucleation on another material. Its values are calculated, and use a measurement only where they say so. The precursor and the process may never have been tried, and volatility wasn't calculated. * marks an adsorbed species, (g) a gas and (s) a solid. Formulas show which atoms are joined, and no multiple bonds.", "caveat": "In rev-vdW-DF2's tests of this slab with Cl, CO and an adatom, a finer k-mesh than the energies' moved an energy of adsorption by up to 0.008 eV (0.4%), a wider cell (where the site was the same) by 0.009 eV (0.5%), and more held layers by 0.02 eV (1.2%), where the percentages are of those energies' mean size.", "series": ["Thermal ALD on Ir(211) with H2, in which the metal's precursor changes", "Thermal ALD on Ir(211) from IrF6, in which the co-reactant changes", "Thermal ALD from IrF6 and H2, in which the film or its face changes"], "conditions": "IrF6 at 10 Pa for 2 s, then H2 at 100 Pa for 10 s, each followed by 5 s in vacuum.", "method": {"slab": "The slab was cut from the crystal at rev-vdW-DF2's lattice (a = 3.859 Å), and is 8.5 Å thick, with its lowest 50% of atoms held. It has (111) terraces three atoms wide, between (100) steps.", "dft": "Plane-wave PAW DFT in our DFT code. Each adsorbed fragment and each step was calculated alone on a slab about 11 to 14 Å wide. Learned potentials proposed poses and paths, and rev-vdW-DF2 gave the structures and the adsorbates' harmonic vibrations. r²SCAN+rVV10, optB88-vdW and RPBE are single points on those. optB88-vdW is close kin to rev-vdW-DF2, so their agreement shows little. RPBE has no dispersion, and can leave a molecule unbound on those structures, which acts as a false barrier to its landing, so its kinetics means little for bulky precursors.", "network": "The steps were listed by rule: the loss of each ligand, the scissions of small fragments, chosen transfers of H and of ligands, and the ways to volatile products. A step outside that list may be faster. A metal complex or silane that any of our cycles doses is taken only in the pose in which it lands, even where a step makes it on the face. Some have a form that is lower by 0.2 to about 2 eV, so such a step can be far too slow.", "rates": "Harmonic transition-state theory, on the adsorbates' own modes less a saddle's lowest, with those under 50 cm⁻¹ raised to that, and ideal gases with their full entropy. There's no tunnelling, and equivalent paths count once. Diffusion and a molecule's landing in its adsorbed state are assumed to have no barrier. An atom joins or leaves a solid, with no barrier, as a bare adatom. On a flat face a lone one usually lies well above the solid, so the last ligand may leave more easily at a real step or island. A metal atom can also do so with one of the face's O, as at a kink, and in a further run with one halogen. Either can give etching, which may or may not be real. Where DFT's layers of a compound film's own elements, or of Al or Zn, gather into islands, atoms also pass straight between those and the solids, which can speed etching as well as growth, though a step's values are a lone adatom's. Other atoms first have to leave theirs.", "simulation": "Our own mean-field rate equations, with 15 sites a nm² and nothing fitted to measurements, ran from the clean face for up to 100 cycles. Residues can go on building up for thousands, so even a growth that isn't marked as still changing may later fall, or stop. By-products never return, one with a metal, Si or B but no C or H leaves no faster than its vapour pressure in that functional allows (where it isn't also a reactant, and the calculated solids and 100 Pa of O2 can make it up; RPBE's is often many powers of ten above the others', and can give false etching), and the face keeps its structure. In a cycle, residues stay on top and block the face, and a solid that their chemical potentials favour is only noted. The precursor was also run by itself, on the steps that all its cycles on this face share, and once more with its metal's carbides, nitrides, oxides and phosphides free to grow and one atomic layer of the film within reach. Any carbon of its own can also become graphite, with no barrier, in a third such run, and in no other. In those three its own O, and its N except on a nitride, are crowded as its other fragments are. No other solid has a surface of its own, so the model can miss the growth of an oxide that ends a real window. The cycles ended sooner only where they repeated exactly, or were very slow to integrate. Any others are marked as still changing if their deposit varied by over 5% plus 0.005 atoms a nm² in the last 30, unless they swing. A swing's mean can depend on the time steps. Bare foreign adatoms that are under 1e-20 a site name no solid, unless the face also holds islands of them, or bare carbon chains.", "crowding": "A fragment's binding weakens as in DFT's layers of it, or of one with the same two or more atoms other than H, and steeply beyond the densest, which a small cell can make too sharp for a large ligand. Any other, and NH3, is raised by the layer's spreading pressure times its van der Waals footprint, and if it's volatile by at most its binding. Any attraction in DFT's layers is left out, unless single atoms gather into islands. A gas with a calculated vapour pressure counts as volatile above 1e-4 Pa, a sharp switch that can itself start or stop the growth. Only this cycle's own layers lend their curves, so another cycle on this face may crowd the same fragment differently. A molecule that may lie on top of the layer takes almost no room, so one that evaporates slowly can pile up past a layer. A metal complex's saddle is raised as its reactants are, and any other by the mean of its two sides. There are no hydrogen bonds between unlike species, so NH3 and H2O are hindered too much. In 5678 of our rev-vdW-DF2 calculations of a fragment or a saddle in a layer of another, made after this rule was chosen, the mean rise was 0.52 eV, and 0.80 eV by this rule, whose mean error was 0.50 eV (77% of the rises' mean size). 40% of those layers were of O, CO, Cl or F, and 75% on pure metals. A full layer can jam, since a step's products need their whole size in it, which can give a false lack of growth. Growth can be very sensitive to those sizes: making one residue 7% smaller cut one cycle's a hundredfold, and giving fragments that differ only in H their own sizes, in place of one, moved some onsets by over 200 K, in several functionals alike. The model also assumes that H crowds only H, that bare metal atoms crowd only each other, that a co-reactant's own O, N, halogen, Si, B, Al or Zn species crowd only each other (but for O beside a halide or oxide precursor), and that all the rest crowd each other. In DFT's layers those groups do crowd each other. The assumption stands in for a real layer's defects and for reactions on top of it, so the groups' amounts can add up to more than a real face holds. One further run has a single group."}, "checks_against_measurements": ["This model missed our pass mark against published processes (70% of each outcome right, and temperatures within 50 K, better than guessing their median and 75% in order). So did an earlier version, whose cases guided its changes. It ran at its own doses, on flat faces, and is fitted to no case, but wasn't built blind to any. Growth counted, self-limited or not, at any temperature that the paper tried, unless one foreign solid stayed favoured. The figures are rev-vdW-DF2's. Its new cases are too few for a pass. Of 6 processes that grew the metal, it grew it in 3, but all of those are just old cases with one more dose. In 6 that grew an oxide or a nitride, it grew no metal, but nothing else either. For 7 precursors, its temperatures of decomposition were a mean 219 K from the published ones (42% of the absolute temperature; +162 K with its sign), or 120 K (23%; +40 K) if their carbon can become graphite, against 85 K for guessing their median. Many of the published ones are only upper bounds, and one is disputed. On the old cases, which are no test of the changes, it grew the metal in 19 of the 24 that did (RPBE in 4, and rev-vdW-DF2 in 2 if every adsorbate crowds every other), and wrongly in 3 of the 11 that didn't. It was off by 78 K (16%; +58 K) in 18 lowest reported temperatures of growth, against 47 K for guessing, and by 267 K (50%; +255 K) in 8 of decomposition, or 126 K (24%; +37 K) with graphite, against 86 K. Temperatures outside 50 to 650 °C count as those ends, and without graphite 9 of the 15 precursors didn't decompose below 650 °C. Most of the processes that grew the metal burn the ligands of Ru, Rh or Ir, and none confirms the model's growth from a chloride, or of a silicide or an aluminide.", "Against the tabulated enthalpies of 26 whole reactions of 12 precursors (halides, carbonyls and RuO₄), for each molecule of precursor, the mean absolute error was 1.57 eV (47% of the mean size) in rev-vdW-DF2, 1.59 (47%) in r²SCAN+rVV10, 1.94 (57%) in optB88-vdW and 1.76 (52%) in RPBE. Every one was too far uphill in every method, so the methods' spread doesn't show this error. VASP repeated three of them in all but RPBE, and was a further 0.05 to 0.36 eV uphill (2% to 13% of the error). In rev-vdW-DF2, 93 differences between them of over 0.3 eV (5.1 on average) were 15% off, and 95% had the right sign. So rev-vdW-DF2 missed our pass mark (0.5 eV and 15%). For 3 that burn two precursors' ligands, the mean absolute error was 5.53 eV (8.9% of the mean size) in rev-vdW-DF2, 4.46 (7.1%) in r²SCAN+rVV10, 5.67 (9.1%) in optB88-vdW and 4.88 (7.8%) in RPBE. So rev-vdW-DF2 missed our pass mark (the same).", "Against 15 barriers of small molecules on Ru, Rh, Ir and NiAl, derived from measurements (three are those of functionals that match molecular beams, one of them RPBE), the mean absolute error was 0.41 eV (46% of the mean size) in rev-vdW-DF2, 0.50 (55%) in r²SCAN+rVV10, 0.35 (39%) in optB88-vdW and 0.16 (18%) in RPBE. On average rev-vdW-DF2 put the 7 from the gas 0.56 eV (77%) too low, the 5 splittings on the surface 0.29 eV (31%) too low and the 3 recombinations 0.28 eV (22%) too high. In rev-vdW-DF2, 29 differences between them of over 0.2 eV (0.87 on average) were 58% off, and 86% had the right sign. So rev-vdW-DF2 missed our pass mark (0.2 eV and 25%, with differences under 50% off and 85% right in sign). RPBE met it. Trends between faces are barely tested. No measured case had a halogen, a precursor or a large ligand, or was on Mo or a silicide.", "Against 9 binding energies of H, O and small molecules on Ru, Rh and Ir, derived from measurements, the mean absolute error was 0.33 eV (29% of the mean size) in rev-vdW-DF2, 0.49 (43%) in r²SCAN+rVV10, 0.33 (29%) in optB88-vdW and 0.29 (25%) in RPBE. In rev-vdW-DF2, all of them were too strong. RPBE's error is mostly that of NH₃ and two alkanes, which it binds too weakly or not at all. In rev-vdW-DF2, 7 differences between them of over 0.2 eV (0.61 on average) were 25% off, and 100% had the right sign. So rev-vdW-DF2 missed our pass mark (0.2 eV and 25%, with differences under 50% off and 85% right in sign). Trends between faces are barely tested. No measured case had a halogen, a precursor or a large ligand, or was on Mo or a compound."], "this_network": {"fragments": 12, "steps": {"with a saddle": 7, "with no saddle on their lowest proposed path": 3, "with an estimated top": 2, "dropped, since a fragment of theirs falls apart by itself": 1}, "layers": 2}, "how_steps_are_given": "Each functional's list is the reaction energy and the barrier (electronic, in eV), and log10 of the rate constant per second at 200, 300 and 400 °C. All are for the bare face, and count from reactants that lie apart, so crowding changes them. A rate is the constant times each reactant's coverage, and a landing's is for one site at its dose's pressure. The bonds and the prefactor are rev-vdW-DF2's, and the prefactor goes with the electronic barrier at 300 °C. The lists of fastest steps rank only scissions, chosen transfers and desorption, and not additions or most other reverse steps, which may be faster.", "cycle": {"simulation": "rev-vdW-DF2's at 125 °C", "outcome": "self-limited growth", "its last cycle's balance for each Ir atom, to two figures, without traces but with side reactions, which an endless supply of gas can make huge": "12 IrF6(g) + 14 H2(g) → Ir(s) + 11 IrF4(g) + 28 HF(g)", "doubt": "For its gases to leave at 125 °C, the model's crowding has to weaken their binding: IrF4's by at least 1.8 eV. On a real face they may stay, or react in another way.", "route": "One closed route along that cycle's net flows, for one unit of Ir. Others run beside it, so its net reaction needn't be the balance.", "net": {"reaction": "IrF6(g) + 3 H2(g) → Ir(s) + 6 HF(g)", "electronic energy, and free energy at 200, 300 and 400 °C with each gas at 1 bar, in eV": {"rev-vdW-DF2": [-5.99, -7.2, -7.52, -7.85], "r²SCAN+rVV10": [-5.9, -7.11, -7.44, -7.76], "optB88-vdW": [-5.59, -6.8, -7.13, -7.45], "RPBE": [-5.96, -7.17, -7.5, -7.82]}, "agreement": "The functionals agree on the sign at 300 °C, where they differ by up to 0.39 eV, or 5% of its mean size.", "by_other_methods": {"about": "Enthalpy at 298 K, partly from measurement. The gases and the solid's free atoms are in each method, in Gaussians, with rev-vdW-DF2's vibrations. The atoms condense by their elements' measured enthalpies of sublimation (CRC Handbook, 2000), and a compound forms from its elements in rev-vdW-DF2. It has no spin–orbit coupling, whose lowering of a heavy atom would put deposition further downhill. No rate or simulation uses it. Against the tabulated enthalpies of 12 reductions of gaseous halides and oxides by H₂, the mean absolute error was 0.46 eV (20% of the mean size) in ωB97M-V, 0.55 (23%) in ωB97M(2) and 0.35 (15%) in CCSD(T). So ωB97M-V missed our pass mark (0.5 eV and 15%). On the 26 reactions by which the slabs' methods were checked, the mean absolute error was 0.72 eV (21% of the mean size) in ωB97M-V, 0.85 (25%) in ωB97M(2) and 0.32 (9.4%) in CCSD(T). On the 3 that burn ligands, the mean absolute error was 1.68 eV (2.7% of the mean size) in ωB97M-V, 1.68 (2.7%) in ωB97M(2) and 0.32 (2.1%) in CCSD(T) (on the 1 that gave a value). No scored case had Rh or Ir.", "enthalpy_at_25_°C_eV": {"CCSD(T)": -7.9, "ωB97M-V": -7.48, "ωB97M(2)": -7.06}}}, "doses": [{"dose": "IrF6", "sum": "IrF6(g) → Ir(s) + 6 F*", "steps": [{"step": "IrF6(g) → IrF6*", "rev-vdW-DF2": [-2.92, 0.0, 3.7, 3.6, 3.6], "r²SCAN+rVV10": [-3.47, 0.0, 3.7, 3.6, 3.6], "optB88-vdW": [-3.07, 0.0, 3.7, 3.6, 3.6], "RPBE": [-1.76, 0.0, 3.7, 3.6, 3.6]}, {"step": "IrF6* → IrF5* + F*", "rev-vdW-DF2": [-1.56, 0.0, 12.4, 12.4, 12.4], "r²SCAN+rVV10": [-1.84, 0.0, 12.8, 12.7, 12.7], "optB88-vdW": [-1.53, 0.0, 12.5, 12.4, 12.4], "RPBE": [-1.09, 0.03, 12.0, 12.1, 12.1], "bonds_at_the_saddle": "Ir–F 2.19 Å", "log10_prefactor": 12.4}, {"step": "IrF5* → IrF4* + F*", "rev-vdW-DF2": [-0.74, 0.13, 11.6, 11.8, 12.0], "r²SCAN+rVV10": [-0.54, 0.23, 10.6, 11.0, 11.3], "optB88-vdW": [-0.77, 0.13, 11.7, 11.9, 12.1], "RPBE": [-1.2, 0.16, 11.3, 11.6, 11.8], "bonds_at_the_saddle": "Ir–F 2.46 Å", "log10_prefactor": 13.0}, {"step": "IrF4* → IrF3* + F*", "note": "Its lowest proposed path had no saddle. Any further barrier is the height of a pose on that path over the lowest one.", "rev-vdW-DF2": [-0.87, 0.0, 13.0, 13.1, 13.1], "r²SCAN+rVV10": [-1.01, 0.0, 13.0, 13.1, 13.1], "optB88-vdW": [-0.76, 0.0, 13.0, 13.1, 13.1], "RPBE": [-0.46, 0.07, 11.7, 11.8, 11.9], "log10_prefactor": 13.1}, {"step": "IrF3* → IrF2* + F*", "note": "Its lowest proposed path had no saddle. Any further barrier is the height of a pose on that path over the lowest one.", "rev-vdW-DF2": [-1.14, 0.0, 13.0, 13.1, 13.1], "r²SCAN+rVV10": [-1.22, 0.0, 13.0, 13.1, 13.1], "optB88-vdW": [-1.09, 0.0, 13.0, 13.1, 13.1], "RPBE": [-1.24, 0.0, 13.0, 13.1, 13.1], "log10_prefactor": 13.1}, {"step": "IrF2* → IrF* + F*", "note": "Its lowest proposed path had no saddle. Any further barrier is the height of a pose on that path over the lowest one.", "rev-vdW-DF2": [-0.81, 0.06, 12.8, 13.0, 13.1], "r²SCAN+rVV10": [-0.77, 0.19, 11.4, 11.8, 12.1], "optB88-vdW": [-0.79, 0.05, 12.9, 13.1, 13.1], "RPBE": [-0.89, 0.0, 13.0, 13.1, 13.1], "log10_prefactor": 13.5}, {"step": "IrF* → Ir* + F*", "rev-vdW-DF2": [0.41, 0.82, 3.8, 5.3, 6.3], "r²SCAN+rVV10": [0.34, 0.81, 3.9, 5.4, 6.4], "optB88-vdW": [0.38, 0.8, 4.0, 5.5, 6.5], "RPBE": [0.52, 0.88, 3.1, 4.8, 5.9], "bonds_at_the_saddle": "Ir–F 2.77 Å", "log10_prefactor": 12.5}, {"step": "Ir* → Ir(s)", "reaction_energy_eV": {"rev-vdW-DF2": -0.52, "r²SCAN+rVV10": -0.51, "optB88-vdW": -0.49, "RPBE": -0.47}}]}, {"dose": "H2", "sum": "3 H2(g) + 6 F* → 6 HF(g)", "steps": [{"step": "H2(g) → H2*", "times": "3", "rev-vdW-DF2": [-0.06, 0.0, 5.8, 5.7, 5.7], "r²SCAN+rVV10": [-0.07, 0.0, 5.8, 5.7, 5.7], "optB88-vdW": [-0.07, 0.0, 5.8, 5.7, 5.7], "RPBE": [0.02, 0.02, 5.8, 5.7, 5.7]}, {"step": "H2* → 2 H*, with no saddle by assumption", "times": "3", "note": "Many starts of H2* fell apart as they relaxed on the learned potential PET-MAD, so the simulation lets it split and rejoin with no saddle, beside any path that has one. DFT didn't test that.", "reaction_energy_eV": {"rev-vdW-DF2": -1.48, "r²SCAN+rVV10": -1.76, "optB88-vdW": -1.35, "RPBE": -1.31}}, {"step": "F* + H* → HF*", "times": "6", "rev-vdW-DF2": [0.85, 1.17, 1.5, 3.6, 5.1], "r²SCAN+rVV10": [1.05, 1.37, -0.6, 1.9, 3.6], "optB88-vdW": [0.84, 1.18, 1.4, 3.5, 5.0], "RPBE": [0.73, 1.1, 2.2, 4.2, 5.6], "bonds_at_the_saddle": "F–H 1.25 Å", "log10_prefactor": 13.9}, {"step": "HF* → HF(g)", "times": "6", "rev-vdW-DF2": [0.28, 0.28, 11.3, 11.7, 12.0], "r²SCAN+rVV10": [0.39, 0.39, 10.1, 10.7, 11.1], "optB88-vdW": [0.29, 0.29, 11.2, 11.6, 11.9], "RPBE": [0.02, 0.02, 13.0, 13.1, 13.1], "log10_prefactor": 14.2}]}]}, "competing_reactions": {"fastest_steps_of_each_reactant_and_ligand": {"IrF6*": [{"step": "IrF6* → IrF5* + F*", "values": "as above"}, {"step": "IrF6* + H* → IrF5* + HF*", "note": "Its top isn't a converged saddle, but is held where a learned potential's was.", "rev-vdW-DF2": [-0.71, 4.1, 5.9, 7.3], "r²SCAN+rVV10": [-0.79, 1.19, 2.8, 4.8, 6.3], "optB88-vdW": [-0.68, 1.09, 3.8, 5.7, 7.1], "RPBE": [-0.37, 1.34, 1.1, 3.5, 5.1], "log10_prefactor": 15.3}, {"step": "IrF6* → IrF6(g)", "rev-vdW-DF2": [2.92, 2.92, -14.2, -8.9, -5.2], "r²SCAN+rVV10": [3.47, 3.47, -20.0, -13.7, -9.3], "optB88-vdW": [3.07, 3.07, -15.7, -10.2, -6.3], "RPBE": [1.76, 1.76, -1.8, 1.3, 3.5], "log10_prefactor": 16.8}], "H2*": [{"step": "H2* → H2(g)", "rev-vdW-DF2": [0.06, 0.06, 11.6, 11.6, 11.5], "r²SCAN+rVV10": [0.07, 0.07, 11.5, 11.5, 11.4], "optB88-vdW": [0.07, 0.07, 11.4, 11.4, 11.4], "RPBE": [-0.02, 0.0, 12.4, 12.2, 12.1], "log10_prefactor": 12.1}, {"step": "H2* → 2 H*", "rev-vdW-DF2": [-1.48, 0.1, 10.3, 10.5, 10.6], "r²SCAN+rVV10": [-1.76, 0.04, 11.0, 11.0, 11.1], "optB88-vdW": [-1.35, 0.12, 10.1, 10.3, 10.5], "RPBE": [-1.31, 0.23, 9.0, 9.4], "bonds_at_the_saddle": "H–H 0.77 Å", "log10_prefactor": 11.4}, {"step": "H2* + F* → HF* + H*", "note": "Its top isn't a converged saddle, but is held where a learned potential's was.", "rev-vdW-DF2": [-0.63, 0.1], "r²SCAN+rVV10": [-0.71, 0.11, 9.5, 9.7], "optB88-vdW": [-0.51, 0.11, 9.5, 9.7], "RPBE": [-0.58, 0.1, 10.0], "log10_prefactor": 10.7}]}, "the_precursor_alone": {"about": "One dose and purge of the precursor on the clean face at 400 °C, in rev-vdW-DF2's simulation.", "gases_given_off_less_taken_up_per_nm2": {"IrF4(g)": 55000, "IrF6(g)": -37000, "IrF5(g)": 0.52}, "left_on_each_nm2": {"F*": 6.5, "IrF*": 1.5, "IrF2*": 0.18}, "doubt": "For its gases to leave at 400 °C, the model's crowding has to weaken their binding: IrF5's by at least 1.7 eV. On a real face they may stay, or react in another way.", "one_of_its_routes": "1/2 Ir(s) + IrF6(g) → 3/2 IrF4(g)", "steps": [{"step": "IrF6(g) → IrF6*", "values": "as above"}, {"step": "IrF6* → IrF5* + F*", "values": "as above"}, {"step": "IrF5* → IrF4* + F*", "values": "as above"}, {"step": "IrF4* → IrF4(g)", "times": "3/2", "rev-vdW-DF2": [3.29, 3.29, -17.4, -11.4, -7.3], "r²SCAN+rVV10": [3.53, 3.53, -19.9, -13.5, -9.0], "optB88-vdW": [3.38, 3.38, -18.3, -12.2, -7.9], "RPBE": [2.24, 2.24, -6.2, -2.2, 0.6], "log10_prefactor": 17.6}, {"step": "Ir(s) → Ir*", "times": "1/2", "reaction_energy_eV": {"rev-vdW-DF2": 0.52, "r²SCAN+rVV10": 0.51, "optB88-vdW": 0.49, "RPBE": 0.47}}, {"step": "Ir* + F* → IrF*", "times": "1/2", "rev-vdW-DF2": [-0.41, 0.42, 8.4, 9.2, 9.7], "r²SCAN+rVV10": [-0.34, 0.47, 7.8, 8.7, 9.3], "optB88-vdW": [-0.38, 0.41, 8.4, 9.2, 9.7], "RPBE": [-0.52, 0.36, 8.9, 10.1], "bonds_at_the_saddle": "Ir–F 2.77 Å", "log10_prefactor": 12.8}, {"step": "IrF* + F* → IrF2*", "times": "1/2", "note": "Its lowest proposed path had no saddle. Any further barrier is the height of a pose on that path over the lowest one.", "rev-vdW-DF2": [0.81, 0.87, 3.9, 5.6, 6.8], "r²SCAN+rVV10": [0.77, 0.97, 2.9, 4.8, 6.1], "optB88-vdW": [0.79, 0.84, 4.2, 5.8, 6.9], "RPBE": [0.89, 0.89, 3.3, 5.0, 6.3], "log10_prefactor": 13.3}, {"step": "IrF2* + F* → IrF3*", "times": "1/2", "note": "Its lowest proposed path had no saddle. Any further barrier is the height of a pose on that path over the lowest one.", "rev-vdW-DF2": [1.14, 1.14, 0.5, 2.7, 4.3], "r²SCAN+rVV10": [1.22, 1.22, -0.4, 2.0, 3.6], "optB88-vdW": [1.09, 1.09, 1.1, 3.2, 4.7], "RPBE": [1.24, 1.24, -0.6, 1.8, 3.5], "log10_prefactor": 12.7}, {"step": "IrF3* + F* → IrF4*", "times": "1/2", "note": "Its lowest proposed path had no saddle. Any further barrier is the height of a pose on that path over the lowest one.", "rev-vdW-DF2": [0.87, 0.87, 3.6, 5.3, 6.5], "r²SCAN+rVV10": [1.01, 1.01, 2.0, 4.0, 5.4], "optB88-vdW": [0.76, 0.76, 4.7, 6.2, 7.3], "RPBE": [0.46, 0.53, 6.6, 7.6, 8.3], "log10_prefactor": 12.9}]}, "by_thermodynamics": {"about": "Each reactant's most favourable overall reaction by itself or with the film, whatever its rate, among the calculated solids and this network's gases, by rev-vdW-DF2's free energy at 300 °C.", "IrF6": "none", "H2": "none"}, "decomposition_in_the_gas": {"method": "Single points in Gaussian bases in our DFT code, on PBE0-D3(BJ) structures, for the single steps that a search with the learned potential OrbMol-v2 found likeliest. Saddles have transition-state theory's rates, and bonds that break without one a ceiling, from rejoining at every collision. The rates are for 10 Pa of the vapour in 100 Pa of N2, and are forward ones alone, so less is lost where the products rejoin. Surfaces, chains and routes of several steps aren't counted, and can be far faster. Against 5 measured rates of silanes' and aluminium alkyls' eliminations at high pressure, the rates were off by a mean factor of 18.1 in ωB97M-V, 19.8 in PBE0-D3(BJ) and 86.0 in r²SCAN-D4. As free-energy barriers, in ωB97M-V, 8 differences between them of over 0.2 eV (0.68 on average) were 29% off, and 100% had the right sign. So ωB97M-V missed our pass mark (tenfold, with differences under 50% off and 85% right in sign). No transition metal's rate was checked, nor the slowing at low pressure. These rates aren't in the simulation.", "IrF6": {"fastest_at_400_°C": "IrF6 → IrF5 + F", "log10 of a ceiling on the calculated channels' forward rate per second at 200, 300 and 400 °C": {"ωB97M-V": [-12.5, -7.4, -4.0], "PBE0-D3(BJ)": [-14.9, -9.2, -5.4], "r²SCAN-D4": [-21.1, -14.2, -9.4], "ωB97M(2)": [-13.8, -8.3, -4.7], "CCSD(T)": [-13.4, -8.0, -4.5]}}, "H2": {"fastest_at_400_°C": "H2 → 2 H", "log10 of a ceiling on the calculated channels' forward rate per second at 200, 300 and 400 °C": {"ωB97M-V": [-39.8, -31.6, -25.8], "PBE0-D3(BJ)": [-38.0, -30.1, -24.5], "r²SCAN-D4": [-39.4, -31.3, -25.6], "ωB97M(2)": [-39.8, -31.6, -25.8], "CCSD(T)": [-40.2, -31.9, -26.1]}}}}, "simulated_growth": {"about": "Simulated every 25 °C. Growth is the metal's atoms a nm² in the last cycle, and counts from 0.15. It's unlimited, as in chemical vapour deposition, if it's over 30 or if a dose of the precursor by itself still deposits over a quarter as much after 200 to 1,900 s of it, on the shared steps, which lack any traps or routes that this cycle's add. That deposit may then still be changing, by tenfold or more. What one reactant deposits otherwise is named at about that share, and etching is a net loss of the metal. Such rates assume an endless supply of gas. Self-limited growth needn't be saturated, since the cycle may clear the residues that stop a reactant by itself. A window is where growth is self-limited, the metal's share of the deposit is within 9 at.% of the film's, the precursor doesn't go on depositing with its residues, and no foreign solid is named. One is named only if it's favoured at the end of every dose (in unlimited growth, of the precursor's), among the elements and the incomplete set of compounds, nearly all binary, that were calculated. The face also has to hold over one atom a nm² of each of its foreign elements, even if only in whole ligands, so a solid may be favoured within a window too. Of several, the one that gains most for each of its atoms is named, though another may be more stable. All four functionals put every checked deposition from a halide, a carbonyl or RuO4 too far uphill, by about half of its enthalpy's mean size, so a lack of growth, or etching, may be false even where they agree.", "doubt": "In the model all sites are alike, and each fragment and top has the best place that was found, so on this face every site can act as the step's edge, and the terraces have no paths of their own. IrF4 leaves as fast as its vapour pressure in the model allows at 50 to 75 °C in r²SCAN+rVV10; 50 °C in optB88-vdW. That rate is an upper bound, and the pressure can be several powers of ten off, so any etching, onset or end of growth there is unsure. ", "rev-vdW-DF2": {"outcomes": {"50 to 175 °C": "self-limited growth", "200 to 650 °C": "etching"}, "°C": [100, 150, 200, 250, 300, 350, 400], "Ir in a cycle": [0.22, 0.95, -45, -510, -2400, -7700, -18000], "Ir from the precursor alone": [0, 0, -47, -510, -2400, -7700, -18000]}, "r²SCAN+rVV10": {"outcomes": {"50 to 75 °C": "self-limited growth", "100 to 150 °C": "no growth of Ir", "175 to 250 °C": "etching", "275 °C": "no growth of Ir", "300 °C": "self-limited growth", "325 to 650 °C": "etching"}, "°C": [100, 150, 200, 250, 300, 350, 400], "Ir in a cycle": [-0.0082, -0.13, -0.88, -1.1, 0.92, -0.4, -36000], "Ir from the precursor alone": [0, 0, 0, 0, 0, -2.2, -36000]}, "optB88-vdW": {"outcomes": {"50 to 75 °C": "self-limited growth", "100 to 150 °C": "no growth of Ir", "175 to 650 °C": "etching"}, "°C": [100, 150, 200, 250, 300, 350, 400], "Ir in a cycle": [-0.12, -0.13, -4.8, -1200, -9300, -25000, -40000], "Ir from the precursor alone": [0, 0, -4.5, -1200, -9300, -25000, -40000]}, "RPBE": {"outcomes": {"50 to 650 °C": "etching"}, "°C": [100, 150, 200, 250, 300, 350, 400], "Ir in a cycle": [-440, -9000, -5400, -4700, -4500, -4500, -4400], "Ir from the precursor alone": [-450, -9000, -5400, -4700, -4500, -4500, -4400]}, "rev-vdW-DF2, if every adsorbate crowds every other": {"50 to 75 °C": "self-limited growth", "100 °C": "no growth of Ir", "125 to 150 °C": "self-limited growth", "175 to 650 °C": "etching"}, "rev-vdW-DF2, if a metal atom can join or leave the film with one halogen, as at a kink": {"50 to 100 °C": "self-limited growth", "125 to 650 °C": "etching"}}, "one_simulated_cycle": {"about": "Cycle 3 of rev-vdW-DF2's simulation at 125 °C, on each nm². Only the largest amounts are given.", "doses": [{"dose": "IrF6", "gases_given_off_less_taken_up": {"IrF6(g)": -9.4, "IrF4(g)": 8.7, "HF(g)": 5.5}, "left_after_its_purge": {"F*": 17}}, {"dose": "H2", "gases_given_off_less_taken_up": {"HF(g)": 17, "H2(g)": -11}, "left_after_its_purge": {"H*": 5.5}}]}, "simulated_window_up_to_400_°C": {"rev-vdW-DF2": "50 to 175 °C", "r²SCAN+rVV10": "50 to 75 and 300 °C", "optB88-vdW": "50 to 75 °C", "RPBE": "none", "agreement": "The functionals disagree on whether there is one.", "rev-vdW-DF2, if every adsorbate crowds every other": "50 to 75 and 125 to 150 °C", "rev-vdW-DF2, if a metal atom can join or leave the film with one halogen, as at a kink": "50 to 100 °C", "caveat": "Within rev-vdW-DF2's window, a long dose of the precursor by itself favours solid IrF3. It might go on decomposing on that solid, which the model can't show, so a real window may end far lower."}}